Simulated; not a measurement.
{"formula": "LiInF4", "space_group": "Pbcn", "property": "electronic permittivity and Born charges", "method": {"name": "HSE06 perturbation theory, with the ions held, on the structure from r²SCAN", "program": "dft", "known_error": "In our tests of HSE06 on 19 crystals without moments, the electronic permittivity was typically 2% from the measured one, and at worst 35% too low."}, "notes": ["The indices and the reflectance, at normal incidence, hold well below the gap and above the vibrations, and the polarisability is by Clausius and Mossotti's relation. A single permittivity is a mean over directions, and the single index and the reflectance follow from the mean electronic permittivity. The principal indices are listed lowest first, and the birefringence is their spread.", "Tensors have x along a and y in the plane of a and b, and a Born tensor is that of the atom at its site's listed position, with a row for each direction of the field. An element's sites are numbered in the structure's order.", "The structure's stability wasn't tested in HSE06.", "The remaining notes are on the crystal's structure and ground state.", "The gap of a halide in r²SCAN is typically 25 to 35% too narrow, by our tests."], "values": {"electronic_permittivity": 2.21, "refractive_index": 1.49, "principal_refractive_indices": [1.483, 1.487, 1.49], "birefringence": 0.006, "reflectance_below_the_gap": 0.038, "electronic_polarisability_Å3_per_formula_unit": 4.75, "electronic_permittivity_tensor": [[2.22, 0, 0], [0, 2.21, 0], [0, 0, 2.2]], "born_charges_e": [{"site": "Li", "mean": 1.13, "tensor": [[1.12, 0, 0.03], [0, 1.16, 0], [0.06, 0, 1.1]]}, {"site": "In", "mean": 3.23, "tensor": [[3.28, 0, 0.07], [0, 3.16, 0], [-0.01, 0, 3.26]]}, {"site": "F1", "mean": -1.13, "tensor": [[-1.14, 0.23, 0.41], [0.19, -1.03, -0.2], [0.42, -0.23, -1.21]]}, {"site": "F2", "mean": -1.05, "tensor": [[-1.06, -0.24, -0.16], [-0.28, -1.13, -0.14], [-0.18, -0.12, -0.97]]}]}, "structure": {"cell": {"a": 4.759, "b": 11.683, "c": 4.977}, "sites": [["Li", "4c", 0, 0.0551, 0.25], ["In", "4c", 0, 0.3322, 0.25], ["F", "8d", 0.2273, 0.1916, 0.0833], ["F", "8d", 0.2362, 0.0561, 0.5676]], "relaxed_in": "r²SCAN", "starting_structure": "a measured one from the Crystallography Open Database"}, "ground_state": {"method": "r²SCAN", "program": "dft", "energy_above_hull_meV_per_atom": 0, "magnetic_order": "none"}, "run_times": {"this_property": ["HSE06 single point (24 atoms, 12 k-points): 13 s on 16 vCPUs (AMD EPYC).", "HSE06 DFPT permittivity and Born charges with their ground state (24 atoms, 12 k-points, further k-points of its own for the field's response): 37 s on 16 vCPUs (AMD EPYC).", "Together these used 13 vCPU-minutes."]}}